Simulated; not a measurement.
{"material": "arsenene on SnSe₂", "family": "stacked monolayers of unlike semiconductors", "design": {"first": "SnSe2", "second": "arsenene"}, "what": "The band offsets of one monolayer on another. The barrier for an electron is the second sheet's conduction edge less the first's, and for a hole the first's valence edge less the second's. Where a sheet's two faces are of different elements, the one named last faces the other sheet. A polar sheet's free structure may be given either way up. No sheet's stability was tested. Structures are Cartesian, in Å.", "method": "Each free sheet is relaxed in r²SCAN+rVV10 within its structure type, after a rough relaxation in PBEsol. Its band edges against the vacuum are HSE06's, with r²SCAN's shift by spin–orbit coupling. A slightly strained common cell, relaxed in r²SCAN+rVV10, adds the dipole that joining makes. It stands for a twisted or incommensurate stack, on which the spacing and binding depend. The sheets' mixing of states and screening of each other are left out, as are excitons, and an alloy is one ordered cell. All is in VASP, without spin polarisation.", "check_against_measurements": {"summary": "No barrier for electrons was scored against a measurement in this family. Five between dichalcogenides of Mo, W or Pt were missed by 0.07 eV on average (Baranowski 2017, Li 2021, Catanzaro 2023, Zhao 2024, Zhang 2025). The one that was found for another sheet, from MoS₂ into BN, is converted from two measurements for holes that disagree (Xing 2020, Huberich 2026), and the calculation is 1.3 eV under their mean. The barrier for holes failed its check, mostly through doubtful measurements that it missed by up to 2.8 eV, as from WSe₂ into SnS₂ (Zribi 2019). It was 0.4 to 0.5 eV too small into BN from three dichalcogenides (Ulstrup 2019, Sushko 2020, Magorrian 2022), and 0.4 too large from MoSe₂ into PbI₂ (Xiao 2020). From WS₂ into GaS it is 0.97 eV, against 0.58 for stoichiometric GaS and 0.92 for a sulphur-poor film (Lu 2021). The least change below is a guess from those misses. No binding energy was checked.", "properties": {"barrier for electrons": {"bar": "unchecked", "least_change_taken_as_resolved": "0.6 eV"}}, "failed": {"barrier for holes": "an error in a change of 1.12 eV, against a bar of 0.35 and 1.07 for predicting no change, mostly through three doubtful measurements among nine"}}, "first": {"name": "SnSe2", "formula": "SnSe2", "structure_type": "octahedra, like CdI₂", "edges_against_the_facing_vacuum_eV": {"r2SCAN": {"valence": -6.34, "conduction": -5.214}, "HSE06": {"valence": -6.574, "conduction": -5.08}, "HSE06_with_spin_orbit_shift": {"valence": -6.52, "conduction": -5.068}}, "edges_in_this_cell's_zone": ["Γ", "M"], "gap_eV": 1.452, "least_direct_gap_eV": 1.83, "vacuum_rise_from_far_to_facing_side_eV": -0.0, "before_relaxing": {"symbols": ["Se", "Sn", "Se"], "cell": [[3.7037, 0.0, 0.0], [-1.85185, 3.207498, 0.0], [0.0, 0.0, 16.922763]], "positions": [[-0.0, 2.138332, 7.0], [0.0, 0.0, 8.461381], [1.85185, 1.069166, 9.922763]]}, "relaxed": {"symbols": ["Se", "Sn", "Se"], "cell": [[3.819432, 0.0, 0.0], [-1.909716, 3.307725, 0.0], [0.0, 0.0, 17.158352]], "positions": [[-0.0, 2.20515, 7.0], [-0.0, 0.0, 8.579176], [1.909716, 1.102575, 10.158352]]}}, "second": {"name": "arsenene", "formula": "As", "structure_type": "a buckled honeycomb", "edges_against_the_facing_vacuum_eV": {"r2SCAN": {"valence": -5.662, "conduction": -3.724}, "HSE06": {"valence": -5.839, "conduction": -3.596}, "HSE06_with_spin_orbit_shift": {"valence": -5.713, "conduction": -3.596}}, "edges_in_this_cell's_zone": ["Γ", "0.68 Å⁻¹ from Γ"], "gap_eV": 2.117, "least_direct_gap_eV": 2.726, "vacuum_rise_from_far_to_facing_side_eV": 0.0, "before_relaxing": {"symbols": ["As", "As"], "cell": [[3.5224, 0.0, 0.0], [-1.7612, 3.050488, 0.0], [0.0, 0.0, 15.236379]], "positions": [[0.0, 0.0, 7.0], [0.0, 2.033659, 8.236379]]}, "relaxed": {"symbols": ["As", "As"], "cell": [[3.564019, 0.0, 0.0], [-1.78201, 3.086531, 0.0], [0.0, 0.0, 15.377451]], "positions": [[0.0, 0.0, 7.0], [0.0, 2.057687, 8.377451]]}}, "alignment": "type II, with electrons in SnSe₂ and holes in arsenene, 0.64 eV apart", "barriers_from_first_into_second_eV": {"electron": 1.477, "hole": -0.812}, "stack": {"principal_strains": [[-0.0143, -0.0143], [0.0149, 0.0149]], "spacing_A": 3.561, "rigid_binding_meV_per_A2": 12.38, "rise_of_second_sheet_by_the_dipole_eV": 0.006, "before_relaxing": {"symbols": ["Se", "Sn", "Se", "Se", "Sn", "Se", "Se", "Sn", "Se", "Se", "Sn", "Se", "Se", "Sn", "Se", "Se", "Sn", "Se", "Se", "Sn", "Se", "Se", "Sn", "Se", "Se", "Sn", "Se", "Se", "Sn", "Se", "Se", "Sn", "Se", "Se", "Sn", "Se", "As", "As", "As", "As", "As", "As", "As", "As", "As", "As", "As", "As", "As", "As", "As", "As", "As", "As", "As", "As", "As", "As", "As", "As", "As", "As"], "cell": [[13.041965, 0.0, 0.0], [6.520982, 11.294674, 0.0], [0.0, 0.0, 21.865803]], "positions": [[5.434152, 5.647337, 7.0], [3.260491, 5.647337, 8.579176], [4.347322, 3.764891, 10.158352], [8.694643, 7.529783, 7.0], [6.520982, 7.529783, 8.579176], [7.607813, 5.647337, 10.158352], [11.955135, 9.412228, 7.0], [9.781474, 9.412228, 8.579176], [10.868304, 7.529783, 10.158352], [2.173661, 0.0, 7.0], [0.0, 0.0, 8.579176], [7.607813, 9.412228, 10.158352], [5.434152, 1.882446, 7.0], [3.260491, 1.882446, 8.579176], [4.347322, 0.0, 10.158352], [8.694643, 3.764891, 7.0], [6.520982, 3.764891, 8.579176], [7.607813, 1.882446, 10.158352], [11.955135, 5.647337, 7.0], [9.781474, 5.647337, 8.579176], [10.868304, 3.764891, 10.158352], [15.215626, 7.529783, 7.0], [13.041965, 7.529783, 8.579176], [14.128795, 5.647337, 10.158352], [5.434152, 9.412228, 7.0], [16.302456, 9.412228, 8.579176], [4.347322, 7.529783, 10.158352], [8.694643, 0.0, 7.0], [6.520982, 0.0, 8.579176], [14.128795, 9.412228, 10.158352], [11.955135, 1.882446, 7.0], [9.781474, 1.882446, 8.579176], [10.868304, 0.0, 10.158352], [2.173661, 3.764891, 7.0], [13.041965, 3.764891, 8.579176], [1.08683, 1.882446, 10.158352], [16.361649, 10.595853, 14.865803], [14.856807, 9.147818, 13.488352], [15.358421, 7.120569, 14.865803], [13.853579, 5.672534, 13.488352], [14.355193, 3.645284, 14.865803], [12.850351, 2.19725, 13.488352], [12.850351, 9.727032, 14.865803], [11.345509, 8.278997, 13.488352], [11.847123, 6.251748, 14.865803], [10.342281, 4.803713, 13.488352], [10.843895, 2.776463, 14.865803], [9.339053, 1.328429, 13.488352], [9.339053, 8.858211, 14.865803], [7.834211, 7.410176, 13.488352], [8.335825, 5.382926, 14.865803], [6.830982, 3.934892, 13.488352], [7.332596, 1.907642, 14.865803], [5.827754, 0.459608, 13.488352], [5.827754, 7.98939, 14.865803], [4.322912, 6.541355, 13.488352], [4.824526, 4.514105, 14.865803], [3.319684, 3.066071, 13.488352], [3.821298, 1.038821, 14.865803], [8.837439, 10.88546, 13.488352], [0.31, 0.17, 14.865803], [18.368105, 10.016639, 13.488352]]}, "relaxed": {"symbols": ["Se", "Sn", "Se", "Se", "Sn", "Se", "Se", "Sn", "Se", "Se", "Sn", "Se", "Se", "Sn", "Se", "Se", "Sn", "Se", "Se", "Sn", "Se", "Se", "Sn", "Se", "Se", "Sn", "Se", "Se", "Sn", "Se", "Se", "Sn", "Se", "Se", "Sn", "Se", "As", "As", "As", "As", "As", "As", "As", "As", "As", "As", "As", "As", "As", "As", "As", "As", "As", "As", "As", "As", "As", "As", "As", "As", "As", "As"], "cell": [[13.041965, 0.0, 0.0], [6.520982, 11.294674, 0.0], [0.0, 0.0, 22.142888]], "positions": [[5.436833, 5.649566, 7.004464], [3.26267, 5.647318, 8.594937], [4.353963, 3.772127, 10.202729], [8.692324, 7.532509, 7.003082], [6.523082, 7.53136, 8.601795], [7.608941, 5.646497, 10.207427], [11.950472, 9.412388, 7.001689], [9.77941, 9.413749, 8.600575], [10.862773, 7.518135, 10.196858], [2.172913, -0.001252, 7.002723], [0.000244, -0.001656, 8.602247], [7.605385, 9.412416, 10.208083], [5.432313, 1.882738, 7.006281], [3.259275, 1.881786, 8.601701], [4.34283, -0.003338, 10.205585], [8.694398, 3.763852, 7.006929], [6.521835, 3.76528, 8.60547], [7.604613, 1.881901, 10.20866], [11.954958, 5.645737, 7.001023], [9.780716, 5.64726, 8.600947], [10.874853, 3.755874, 10.201437], [15.216464, 7.532516, 7.0], [13.040784, 7.53058, 8.593241], [14.135515, 5.647583, 10.187565], [5.436338, 9.413562, 7.002173], [16.304069, 9.413236, 8.598212], [4.345526, 7.542981, 10.197776], [8.696067, 0.000484, 7.004888], [6.518783, 0.001478, 8.602319], [14.116101, 9.414945, 10.194739], [11.956425, 1.879569, 7.003064], [9.78154, 1.880505, 8.604015], [10.86696, 0.003762, 10.206078], [2.174264, 3.761258, 7.001338], [13.041543, 3.761841, 8.596604], [14.138703, 1.881019, 10.20334], [16.369112, 10.602373, 15.127197], [14.867158, 9.144351, 13.774339], [15.363879, 7.118735, 15.142888], [13.84779, 5.674494, 13.785626], [14.351299, 3.639177, 15.134653], [12.842188, 2.201165, 13.761011], [12.857434, 9.732753, 15.132929], [11.354172, 8.286003, 13.769565], [11.838578, 6.256487, 15.139475], [10.337832, 4.812068, 13.764268], [10.838313, 2.7794, 15.125736], [9.340016, 1.331046, 13.754144], [9.337917, 8.862714, 15.122159], [7.835499, 7.409301, 13.755657], [8.327755, 5.381792, 15.124005], [6.827832, 3.93138, 13.752442], [7.335839, 1.909682, 15.123027], [5.836013, 0.460661, 13.757558], [5.829843, 7.986391, 15.122274], [4.320453, 6.529364, 13.768186], [4.825462, 4.50361, 15.12789], [3.313216, 3.062181, 13.762602], [3.823844, 1.035474, 15.122186], [8.838809, 10.888603, 13.752425], [0.309766, 0.169586, 15.118556], [18.368623, 10.01274, 13.755405]]}}, "run_times": ["r²SCAN+rVV10 relaxation of a free sheet in VASP, on 8×8 k-points (3 atoms): 211 s on 16 vCPUs (AMD EPYC).", "r²SCAN and HSE06 bands of a free sheet in VASP, on 12×12 k-points (3 atoms): 139 s on 16 vCPUs (Intel Xeon).", "r²SCAN bands of a free sheet with spin–orbit coupling in VASP, on 24×24 k-points (3 atoms): 206 s on 16 vCPUs (AMD EPYC).", "r²SCAN+rVV10 relaxation of a free sheet in VASP, on 9×9 k-points (2 atoms): 162 s on 16 vCPUs (AMD EPYC).", "r²SCAN and HSE06 bands of a free sheet in VASP, on 18×18 k-points (2 atoms): 73 s on 16 vCPUs (AMD EPYC).", "r²SCAN bands of a free sheet with spin–orbit coupling in VASP, on 36×36 k-points (2 atoms): 79 s on 16 vCPUs (AMD EPYC).", "r²SCAN+rVV10 search for the stack's spacing in VASP, on 2×2 k-points (62 atoms): 3,718 s on 60 vCPUs (AMD EPYC).", "r²SCAN+rVV10 relaxation of the stack in VASP, on 2×2 k-points (62 atoms): 1,217 s on 60 vCPUs (AMD EPYC).", "r²SCAN+rVV10 energy and dipole of the stack in VASP, on 2×2 k-points (62 atoms): 522 s on 60 vCPUs (AMD EPYC).", "r²SCAN+rVV10 energy and dipole of the stack's lower sheet in VASP, on 2×2 k-points (36 atoms): 337 s on 60 vCPUs (Intel Xeon).", "r²SCAN+rVV10 energy and dipole of the stack's upper sheet in VASP, on 2×2 k-points (26 atoms): 220 s on 60 vCPUs (AMD EPYC)."]}